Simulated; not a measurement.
{"formula": "Rb2ZrSi2O7", "space_group": "P2_1/m", "property": "relaxed structure and formation energy", "method": {"name": "r²SCAN", "program": "dft", "known_error": "On oxides and halides in our tests, it missed measured formation enthalpies by 0.07 eV per atom and volumes by 1% on average. Its competing phases and elements may have used any of our builds. Put on one zero, their energies agreed within 0.13 meV per atom in nine of ten, but about one magnetic run in fifty ended in another state."}, "notes": ["A learned potential took the relaxation's first steps, and DFT finished it. No distortion of lower symmetry was looked for, except any that an order of spins or orbitals brings, so the crystal may be unstable against one.", "The hull is built from a list of measured and predicted phases of these elements, in the same method. Most of those were relaxed by a learned potential and then loosely by DFT, which in a few left the potential's cell as it was.", "In our tests the cohesive energies of 22 transition metals missed by 0.4 eV per atom on average, and a compound carries its elements' errors in proportion.", "A label such as Rb1 counts that element's sites, in the structure's order.", "The formation energy is relative to bcc Rb, ω-Zr (lower in r²SCAN than its usual form), diamond Si and O₂ molecules.", "Our list of phases has no other structure of this formula, so none was compared.", "The gap in r²SCAN is typically 20 to 30% too narrow, by our tests."], "values": {"formation_energy_eV_per_atom": -3.042, "energy_above_hull_meV_per_atom": 0, "cohesive_energy_eV_per_atom": 6.08, "band_gap_eV": 5.15, "gap_is_direct": true, "least_direct_gap_eV": 5.15, "density_g_per_cm3": 4.05, "volume_Å3_per_atom": 14.69, "magnetic_order": "none", "dimensions_of_bonding": 3, "is_polar": false, "nearest_neighbours_Å": {"Si–O": 1.61, "Zr–O": 2.08, "Rb–O": 2.91}, "neighbours": {"Rb1": "13 O at 2.93 to 3.62 Å and 3 Si (2 at 3.36 and 1 at 3.40 Å) [2 more O at 4.00 to 4.03 Å]", "Rb2": "12 O (10 at 2.91 to 3.31 and 2 at 3.70 Å), 3 Si (1 at 3.21 and 2 at 3.26 Å) and 1 Rb at 3.69 Å [3 more O at 3.92 to 3.94 Å]", "Zr": "6 O (3 at 2.08 and 3 at 2.11 Å) [ZrO₆ octahedron, angles 88 to 94°]", "Si1 and Si2": "4 O at 1.61 to 1.66 Å [SiO₄ tetrahedron, angles 103 to 113°]", "O1": "2 Si at 1.65 and 1.66 Å (146° apart) and 3 Rb (1 at 2.91 and 2 at 3.21 Å)", "O2, O3 and O4": "1 Si at 1.61 to 1.62 Å, 1 Zr at 2.08 to 2.11 Å (Si–O–Zr 147 to 178°) and 3 Rb at 2.93 to 3.31 Å", "O5": "1 Si at 1.62 Å, 1 Zr at 2.08 Å (Si–O–Zr 167°) and 4 Rb (2 at 3.05 to 3.07 and 2 at 3.61 to 3.70 Å)"}, "shortest_distances_of_other_pairs_Å": {"Si–Si": 3.17, "Zr–Si": 3.58, "Rb–Zr": 3.78}, "lowest_mixture_of_other_formulas": [{"formula": "Rb2ZrSi3O9", "space_group": "P6_3/m", "share_of_atoms": 0.625, "formation_energy_eV_per_atom": -3.069, "structure_is_by_analogy": true}, {"formula": "Rb2ZrSiO5", "space_group": "Pnma", "share_of_atoms": 0.375, "formation_energy_eV_per_atom": -2.94, "structure_is_by_analogy": true}], "energy_above_that_mixture_meV_per_atom": -21}, "measured": ["Measured on Rb2ZrSi2O7 (phase not stated): density 3.84 g/cm³."], "structure": {"cell": {"a": 7.225, "b": 5.653, "c": 9.051, "beta": 107.55}, "sites": [["Rb", "2e", 0.1861, 0.25, 0.0431], ["Rb", "2e", 0.3035, 0.25, 0.4697], ["Zr", "2e", 0.7712, 0.25, 0.2384], ["Si", "2e", 0.5684, 0.25, 0.8251], ["Si", "2e", 0.904, 0.25, 0.6666], ["O", "2e", 0.6886, 0.25, 0.6956], ["O", "2e", 0.7236, 0.25, 0.9961], ["O", "2e", 0.8497, 0.25, 0.4794], ["O", "4f", 0.0151, 0.0123, 0.7457], ["O", "4f", 0.4376, 0.0122, 0.7871]], "relaxed_in": "r²SCAN", "before_relaxation": {"source": "a guess, made by putting other elements into another crystal's structure, and relaxing or resizing it with learned potentials", "space_group": "P2_1/m", "cell": {"a": 7.222, "b": 5.666, "c": 9.1, "beta": 107.61}, "sites": [["Rb", "2e", 0.1853, 0.25, 0.0434], ["Rb", "2e", 0.3028, 0.25, 0.4757], ["Zr", "2e", 0.769, 0.25, 0.2389], ["Si", "2e", 0.571, 0.25, 0.8275], ["Si", "2e", 0.9048, 0.25, 0.6661], ["O", "2e", 0.6927, 0.25, 0.7001], ["O", "2e", 0.7247, 0.25, 0.9984], ["O", "2e", 0.8446, 0.25, 0.4794], ["O", "4f", 0.0181, 0.0129, 0.7431], ["O", "4f", 0.4409, 0.0121, 0.7888]]}}, "notes_on_the_results": {"notes": ["Through its 6 O, Zr shares corners with 6 Si. Through its 4 O, each Si shares corners with 3 Zr and 1 Si (Si–O–Si 146°). That count leaves out Rb.", "No moments survive from a start with parallel spins.", "The band gap is direct, at Γ."]}, "run_times": {"relaxation_and_ground_state": ["The learned potential PET-MAD, first guess at the structure, which DFT may not use (24 atoms): 14 s on 4 vCPUs (AMD EPYC).", "r²SCAN single point (24 atoms, 24 k-points, spin-polarised): 48 s on 4 vCPUs (Intel Xeon).", "r²SCAN single point (24 atoms, 120 k-points): 13 s on 16 vCPUs (Intel Xeon).", "r²SCAN relaxation (24 atoms, 24 k-points, 5 steps): 8 s on 16 vCPUs (Intel Xeon).", "r²SCAN single point with band energies (24 atoms, 24 k-points, bands at 84 k-points): 19 s on 16 vCPUs (Intel Xeon).", "r²SCAN single point with band energies (24 atoms, 24 k-points, bands at 5 k-points): 28 s on 4 vCPUs (Intel Xeon).", "Together these used 17 vCPU-minutes."]}}